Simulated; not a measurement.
{"material": "TlCu4S3", "space_group": "P4/mmm (123)", "method": "Plane-wave PAW DFT in our DFT code, on a perfect, fully ordered crystal, which may really be disordered, or stable only at another pressure or temperature. The main method, r²SCAN, relaxed it at 0 K within its space group, and searched its primitive cell for a lower electronic or magnetic state. Its Fermi surface is in r²SCAN, PBEsol, LAK (the meta-GGA of Lebeda, Aschebrock and Kümmel), HSE06 and r²SCAN with spin–orbit coupling, all from that structure and any moments, with no further search. Spin–orbit coupling is left out unless it's named. The interpolated bands were cut into sheets at a row of energies, for a thermal mean at 295 K, and Chambers's formula was summed over the electrons' semiclassical orbits on them, without magnetic breakdown. Except in any section on phonons, the scattering isn't calculated. Every state is assumed to have either the same mean free path λ or the same relaxation time, whose size then cancels from the weak-field Hall coefficient.", "definitions": "The Hall tensor R is that of E = (R B) × J, and is negative for electrons. Its mean is a third of its trace. The Hall density is 1/|eR|, from that mean, and counts the carriers only for a single round pocket. ρλ is the resistivity times an equal path, and its mean is that of the mean conductivity. The Hall mobility is the size of the mean R over the mean resistivity, so in an anisotropic metal it mixes directions. It's left out where the anisotropy is extreme, or puts it above the mobility for every choice of axes. The ballistic conductance is per area of the named plane. x lies along a, y in the plane of a and b, and z at right angles to both.", "tests": "Our tests, as shares of a Hall tensor's largest component (or of 0.5e-10 m³/C, if that is more), for assumed scattering: in the main method, finer meshes and sheets moved about 4,000 metals' tensors at 0 K by a median 0.3%, about one in 100 by over 10%, and the worst by 56%. Our own sum over the triangles stands in for the orbits where the usual sheets failed, where ρλ differs over tenfold between directions, or where the tensors at 0 and 295 K lie very far apart. In PBEsol, VASP with BoltzTraP2 repeated 131 cells of up to 8 atoms within a median 2.5% for equal paths and 5% for equal times, though a tenth were over about 20% off, and the worst 73%. The finer settings moved the mean transverse magnetoresistance at 100 T nm by a median 0.3% of itself and up to 20%, where it's over 0.001%. HSE06's k-mesh is twice as coarse as the others', and neither it nor the phonons' meshes were tested.", "lab_check": "Our Hall coefficients missed their lab check, which was fixed beforehand for equal paths. In 15 nonmagnetic compounds at room temperature, two of them silicides and none an aluminide, the main method's differed from the measured ones by a median 59%, with one sign wrong, and 5 of 14 elements' signs were wrong too. For equal times the compounds' differed by 57%, with no sign wrong. With the phonons' own scattering they differed by 39%, with no sign wrong, in the 14 that gave a value. Most of the measurements are of films or were read off figures, and three doubtful ones were left out. Other studies of three of our worst misses, which we looked for only afterwards, differ from those used by up to tenfold and lie nearer to ours, so these figures may overstate our errors up to twofold.", "series": ["Crystals in P4/mmm with 4 Cu, 1+2 S and 1 X in the primitive cell: Hall coefficients"], "doubts": ["Some of these results are doubtful; see the notes after them."], "with_the_phonons'_scattering": "Its phonons weren't calculated, so its stability is unchecked too.", "Hall_coefficient_at_295_K_for_assumed_scattering_1e-10_m3_C": {"r²SCAN": {"equal_mean_free_paths": {"field along a": 6.15, "field along c": 7.62, "mean": 6.64}, "equal_relaxation_times": {"field along a": 1.93, "field along c": 4.58, "mean": 2.81}}, "PBEsol": {"equal_mean_free_paths": {"field along a": 6.05, "field along c": 7.55, "mean": 6.55}, "equal_relaxation_times": {"field along a": 1.18, "field along c": 4.3, "mean": 2.22}}, "LAK": {"equal_mean_free_paths": {"field along a": 6.29, "field along c": 7.71, "mean": 6.76}, "equal_relaxation_times": {"field along a": 2.62, "field along c": 4.71, "mean": 3.32}}, "HSE06": {"equal_mean_free_paths": {"field along a": 5.54, "field along c": 7.79, "mean": 6.29}, "equal_relaxation_times": {"field along a": 1.93, "field along c": 5.14, "mean": 3.0}}, "r²SCAN with spin–orbit coupling": {"equal_mean_free_paths": {"field along a": 6.11, "field along c": 7.62, "mean": 6.61}, "equal_relaxation_times": {"field along a": 2.41, "field along c": 4.66, "mean": 3.16}}}, "its_mean_for_equal_paths": {"sign": "All 5 methods with a value have it positive, though they share that assumption.", "range_across_methods_1e-10_m3_C": 0.47, "as_percent_of_their_mean_size": 7.2}, "from_that_mean": {"r²SCAN": {"sign": "as of holes", "Hall_density_1e22_per_cm3": 0.941, "Hall_density_per_atom": 0.165, "Hall_mobility_for_each_nm_of_path_cm2_V_s": 2.34}, "PBEsol": {"sign": "as of holes", "Hall_density_1e22_per_cm3": 0.952, "Hall_density_per_atom": 0.167, "Hall_mobility_for_each_nm_of_path_cm2_V_s": 2.36}, "LAK": {"sign": "as of holes", "Hall_density_1e22_per_cm3": 0.923, "Hall_density_per_atom": 0.162, "Hall_mobility_for_each_nm_of_path_cm2_V_s": 2.34}, "HSE06": {"sign": "as of holes", "Hall_density_1e22_per_cm3": 0.993, "Hall_density_per_atom": 0.174, "Hall_mobility_for_each_nm_of_path_cm2_V_s": 2.15}, "r²SCAN with spin–orbit coupling": {"sign": "as of holes", "Hall_density_1e22_per_cm3": 0.944, "Hall_density_per_atom": 0.165, "Hall_mobility_for_each_nm_of_path_cm2_V_s": 2.32}}, "by_band_in_r²SCAN_for_equal_paths": {"about": "The bands near the Fermi level, upwards in energy, but for those with next to no part. Two that a screw axis sticks together on a face of the zone count as one.", "bands": [{"percent_of_the_conductivity": 23.2, "part_of_the_mean_Hall_coefficient_1e-10_m3_C": 2.89}, {"percent_of_the_conductivity": 30.3, "part_of_the_mean_Hall_coefficient_1e-10_m3_C": 2.92}, {"percent_of_the_conductivity": 46.5, "part_of_the_mean_Hall_coefficient_1e-10_m3_C": 0.817}]}, "magnetoresistance": {"about": "The rise of the resistivity in a field, in % and to no finer than 0.001, for equal paths. It depends only on the field times the path. A mean is over fields and currents along x, y and z. These values have no lab check.", "transverse_mean": {"r²SCAN": {"100 T nm": 1.6, "1000 T nm": 53.0}, "PBEsol": {"100 T nm": 1.7, "1000 T nm": 55.0}, "LAK": {"100 T nm": 1.6, "1000 T nm": 52.0}, "HSE06": {"100 T nm": 1.4, "1000 T nm": 49.0}, "r²SCAN with spin–orbit coupling": {"100 T nm": 1.3, "1000 T nm": 51.0}}, "longitudinal_mean": {"r²SCAN": {"100 T nm": 0.75, "1000 T nm": 15.0}, "PBEsol": {"100 T nm": 0.76, "1000 T nm": 16.0}, "LAK": {"100 T nm": 0.74, "1000 T nm": 15.0}, "HSE06": {"100 T nm": 0.73, "1000 T nm": 15.0}, "r²SCAN with spin–orbit coupling": {"100 T nm": 0.54, "1000 T nm": 14.0}}, "in_r²SCAN_at_100_T_nm": {"field along x": {"current along x": 0.19, "current along y": 0.36, "current along z": 3.6}, "field along y": {"current along x": 0.36, "current along y": 0.19, "current along z": 3.6}, "field along z": {"current along x": 0.81, "current along y": 0.81, "current along z": 1.9}}}, "Fermi_surface": {"r²SCAN": {"rho_lambda_1e-16_ohm_m2": {"along a": 21.5, "along c": 80.4, "mean": 28.4}, "mean_speed_1e5_m_s": 2.86, "ballistic_conductance_1e15_S_m2": {"(001)": 0.134, "(100)": 0.328, "(110)": 0.295, "(101)": 0.308, "(111)": 0.287}}, "PBEsol": {"rho_lambda_1e-16_ohm_m2": {"along a": 21.3, "along c": 70.7, "mean": 27.8}, "mean_speed_1e5_m_s": 2.9, "ballistic_conductance_1e15_S_m2": {"(001)": 0.148, "(100)": 0.33, "(110)": 0.301, "(101)": 0.312, "(111)": 0.293}}, "LAK": {"rho_lambda_1e-16_ohm_m2": {"along a": 21.6, "along c": 88.9, "mean": 28.9}, "mean_speed_1e5_m_s": 2.71, "ballistic_conductance_1e15_S_m2": {"(001)": 0.125, "(100)": 0.326, "(110)": 0.291, "(101)": 0.306, "(111)": 0.282}}, "HSE06": {"rho_lambda_1e-16_ohm_m2": {"along a": 21.6, "along c": 97.8, "mean": 29.2}, "mean_speed_1e5_m_s": 3.8, "ballistic_conductance_1e15_S_m2": {"(001)": 0.116, "(100)": 0.322, "(110)": 0.291, "(101)": 0.302, "(111)": 0.282}}, "r²SCAN with spin–orbit coupling": {"rho_lambda_1e-16_ohm_m2": {"along a": 21.4, "along c": 83.2, "mean": 28.5}, "mean_speed_1e5_m_s": 2.81, "ballistic_conductance_1e15_S_m2": {"(001)": 0.132, "(100)": 0.329, "(110)": 0.294, "(101)": 0.309, "(111)": 0.286}}}, "at_0_K": {"Hall_coefficient_1e-10_m3_C": {"r²SCAN": {"equal_mean_free_paths": {"field along a": 5.92, "field along c": 7.49, "mean": 6.45}, "equal_relaxation_times": {"field along a": 1.83, "field along c": 4.64, "mean": 2.77}}}, "largest_change_of_a_component_with_finer_meshes_and_sheets_in_r²SCAN": {"equal_mean_free_paths": {"1e-10_m3_C": 0.029, "percent_of_the_largest_component": 0.4}, "equal_relaxation_times": {"1e-10_m3_C": 0.032, "percent_of_the_largest_component": 0.7}}}, "copper_calculated_likewise": {"Hall_coefficient_at_295_K_1e-10_m3_C": {"with_the_phonons'_scattering": {"r²SCAN": -0.399, "PBEsol": -0.389, "RPBE": -0.477}, "equal_mean_free_paths": {"r²SCAN": -0.357, "PBEsol": -0.358, "LAK": -0.35, "HSE06": -0.375}, "equal_relaxation_times": {"r²SCAN": -0.452, "PBEsol": -0.453, "LAK": -0.444, "HSE06": -0.472}}, "transverse_magnetoresistance_at_100_T_nm_percent": {"r²SCAN": 0.027, "PBEsol": 0.027, "LAK": 0.027, "HSE06": 0.028}}, "structure_in_r²SCAN": {"conventional_cell": {"lengths_A": [3.8542, 3.8542, 9.4241], "angles_deg": [90.0, 90.0, 90.0]}, "primitive_vectors_A": [[3.8542, 0.0, 0.0], [0.0, 3.8542, 0.0], [0.0, 0.0, 9.4241]], "fractional_sites": [["Tl", 0.0, 0.0, 0.0], ["Cu", 0.0, 0.5, 0.3421], ["Cu", 0.5, 0.0, 0.3421], ["Cu", 0.0, 0.5, 0.6579], ["Cu", 0.5, 0.0, 0.6579], ["S", 0.0, 0.0, 0.5], ["S", 0.5, 0.5, 0.2107], ["S", 0.5, 0.5, 0.7893]]}, "notes_on_the_results": {"doubts": ["In HSE06 the program warned of a possible lower state, with a gap or unpaired spins, though true metals can get that warning too. None was searched for.", "In r²SCAN its ρλ differs 3.7-fold between directions, so a polycrystal's Hall coefficient can lie far from this mean."]}, "run_times": ["r²SCAN relaxation of the crystal, with a search for lower electronic states, in our DFT code (8 atoms): 68 s on 32 vCPUs (AMD EPYC).", "r²SCAN Fermi sheets at 295 K, with their orbits in a magnetic field, in our DFT code (8 atoms): 223 s on 16 vCPUs (Intel Xeon).", "r²SCAN Fermi sheets at 0 K, with their orbits in a magnetic field, in our DFT code, 2 runs (8 atoms): 21 to 22 s each on 16 vCPUs (AMD EPYC, Intel Xeon).", "PBEsol Fermi sheets at 295 K, with their orbits in a magnetic field, in our DFT code (8 atoms): 94 s on 16 vCPUs (AMD EPYC).", "LAK Fermi sheets at 295 K, with their orbits in a magnetic field, in our DFT code (8 atoms): 65 s on 16 vCPUs (AMD EPYC).", "HSE06 Fermi sheets at 295 K, with their orbits in a magnetic field, in our DFT code (8 atoms): 142 s on 16 vCPUs (Intel Xeon).", "r²SCAN with spin–orbit coupling Fermi sheets at 295 K, with their orbits in a magnetic field, in our DFT code (8 atoms): 72 s on 16 vCPUs (AMD EPYC)."]}